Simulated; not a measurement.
{"formula": "Mg2Ga3CrS8", "space_group": "R-3m", "property": "altermagnetism and spin splitting", "method": {"name": "r²SCAN", "program": "dft", "known_error": "Its classing of a given order agreed with a second analysis for all 137 antiferromagnets in our tests, so it is as sure as the calculated order and structure."}, "notes": ["In the calculated order, spins are opposed in half of the Cr–Cr pairs at 7.26 Å and in all at 10.27 Å. The real crystal's pattern can be another.", "The remaining notes are on the crystal's structure and ground state.", "r²SCAN can choose the wrong magnetic order, or give one to a crystal that really has none."], "caution": "The crystal's structure or ground state is in some doubt; see the notes after the results.", "structure": {"cell": {"a": 7.255, "c": 17.819}, "sites": [["Mg", "6c", 0, 0, 0.3744], ["Ga", "9d", 0.5, 0, 0.5], ["Cr", "3a", 0, 0, 0], ["S", "6c", 0, 0, 0.2387], ["S", "18h", 0.1506, 0.8494, 0.0856]], "relaxed_in": "r²SCAN", "starting_structure": "a calculated one from the Alexandria database"}, "values": {"is_altermagnet": false, "largest_spin_moment_within_a_sphere_μB": 2.75}, "ground_state": {"method": "r²SCAN", "program": "dft", "energy_above_hull_meV_per_atom": 93, "magnetic_order": "antiferromagnetic"}, "notes_on_the_results": {"notes": ["It isn't an altermagnet, since a translation takes one spin's atoms to the other's, which makes the two spins' bands the same at every k-point. None of the orders that were searched is one.", "The remaining notes are on the crystal's structure and ground state.", "Without a U, the gap in r²SCAN of a compound with moments on an open d shell can be several times too narrow."]}}